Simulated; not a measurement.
{"formula": "K3Au5In", "space_group": "Imma", "property": "Bader charges", "method": {"name": "r²SCAN, with Bader's analysis of the density", "program": "our DFT code", "known_error": "In our tests on over 100 crystals, our DFT code's and VASP's mean charges of an element differed by 0.01 e in the median, and by about 0.3 e at most, in perchlorates, where our DFT code's match a calculation with all the electrons."}, "notes": ["Sites are numbered by element in the order of the structure's list, and are given only where an element's atoms differ by 0.05 e or more.", "A Bader charge is not an oxidation state: in a salt it's usually smaller, and in an alloy it also counts how the atoms share the space.", "Our own script averages the atoms' charges, and gives any maximum of the density on a bond between two like atoms of a non-metal or metalloid to those atoms.", "Electrons between the atoms, as in an electride, count as an atom's unless the density has a maximum there.", "The values leave out spin–orbit coupling."], "structure": {"cell": {"a": 5.58, "b": 19.774, "c": 8.469}, "sites": [["K", "4e", 0, 0.25, 0.379], ["K", "8h", 0, 0.0869, 0.6222], ["Au", "4a", 0, 0, 0], ["Au", "8g", 0.25, 0.0631, 0.25], ["Au", "8h", 0, 0.145, 0.037], ["In", "4e", 0, 0.25, 0.8365]], "relaxed_in": "r²SCAN", "starting_structure": "a measured one from the Crystallography Open Database"}, "values": {"mean_charges_e": {"K": 0.77, "Au": -0.48, "In": 0.06}, "charges_of_unlike_sites_e": {"Au1": -0.36, "Au2": -0.32, "Au3": -0.68}, "mean_basin_volumes_Å3": {"K": 20.6, "Au": 28.1, "In": 31.4}}, "ground_state": {"method": "r²SCAN", "program": "our DFT code", "energy_above_hull_meV_per_atom": 0, "magnetic_order": "none"}, "run_times": {"this_property": ["Our DFT code, r²SCAN single point with Bader charges (18 atoms, 200 k-points): 20 s on 16 vCPUs (AMD EPYC)."]}}